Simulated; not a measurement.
{"formula": "Pd4B", "space_group": "C2/c", "property": "electric field gradients and quadrupole couplings", "method": {"name": "r²SCAN", "program": "our DFT code", "known_error": "In our tests on 74 crystals, 83 quadrupole couplings of various elements lay typically 10% from the measured ones, and within 25% four times in five, though small ones can be far off."}, "notes": ["The gradients are for atoms at rest. Vzz is the tensor's principal value of largest size. A coupling is the size of eQVzz/h, for the isotope's tabulated quadrupole moment Q (Stone, IAEA, INDC(NDS)-0833, 2021). A site's number counts its element's sites in the structure's order."], "caution": "Some of these results are doubtful; see the notes after them.", "values": {"sites": {"Pd1": {"Vzz_1e21_V_per_m2": 5.11, "asymmetry": 0.1, "isotope": "105Pd", "quadrupole_coupling_size_MHz": 81.5, "highest_NQR_line_MHz": 24.4}, "Pd2": {"Vzz_1e21_V_per_m2": -3.22, "asymmetry": 0.23, "isotope": "105Pd", "quadrupole_coupling_size_MHz": 51.4, "highest_NQR_line_MHz": 15.3}, "B": {"Vzz_1e21_V_per_m2": 0.1, "asymmetry": 0.76, "Vzz_axis": "towards a neighbouring Pd", "isotope": "11B", "quadrupole_coupling_size_MHz": 0.101, "highest_NQR_line_MHz": 0.055}}}, "structure": {"cell": {"a": 5.748, "b": 11.534, "c": 4.955, "beta": 124.11}, "sites": [["Pd", "8f", 0.2435, 0.0579, 0.2509], ["Pd", "8f", 0.2463, 0.186, 0.7422], ["B", "4e", 0, 0.6786, 0.25]], "relaxed_in": "r²SCAN", "starting_structure": "a calculated one from the Alexandria database"}, "ground_state": {"method": "r²SCAN", "program": "our DFT code", "energy_above_hull_meV_per_atom": 0, "magnetic_order": "none"}, "notes_on_the_results": {"notes": ["By Löwdin's projections, B's p orbital along the axis of Vzz holds 0.78 electrons, and the two across it 0.79 each on average. These counts move charge from anions to cations, so they compare only between sites with like neighbours, and to about 0.03 electron. In our tests an imbalance of under 0.2 electron followed the gradient poorly.", "The gradient at Pd1 and Pd2 is what is left of large parts that cancel. In our repeats of gradients over 0.3 × 10²¹ V/m² that passed our other checks, our DFT code's and VASP's sizes differed by over a quarter at 3 of 36 sites of Pd and 12 of 55 of Pt.", "At Pd1 and Pd2, a coarser mesh of k-points may change the gradient by up to a quarter, or by 0.04 × 10²¹ V/m² where it is small."]}, "run_times": {"this_property": ["Our DFT code, r²SCAN single point with electric field gradients, 2 runs (10 atoms): 30 s (1,404 k-points) and 38 s (3,072 k-points) on 16 vCPUs (AMD EPYC).", "Our DFT code, r²SCAN single point (10 atoms, 720 k-points): 20 s on 16 vCPUs (AMD EPYC).", "Together these used 23 vCPU-minutes."]}}